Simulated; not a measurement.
{"formula": "BaCaAg2P2", "space_group": "P-3m1", "property": "Seebeck coefficient against doping and temperature", "of": {"carriers": "electrons"}, "method": {"name": "Boltzmann equation at a constant relaxation time, on r²SCAN's bands with spin–orbit coupling", "program": "The DFT code and BoltzTraP2 26.3.1", "known_error": "In our tests on 18 doped crystals with gaps under 1 eV in r²SCAN, it missed 76 measured coefficients by 24 μV/K in the median, and nine in ten by under 100. Our checks add no k-points between the lines that a note describes, so a value can occasionally be off by several times what they show, above all where many bands cross near an edge, as in a supercell."}, "notes": ["The undoped values hang on the gap, and the coefficient above all on the assumption that electrons and holes have the same relaxation time.", "Each mass is that of one parabolic band with as many electrons and the same conductivity or Seebeck coefficient. Those are of the electrons alone, and count the undoped crystal's own among them.", "The values without an axis are for grains of all orientations side by side.", "While one sign of carrier conducts, the coefficient depends on how the relaxation time changes with energy, and not on its length. The second set of values has scattering in proportion to the density of states, which in doped crystals missed measurements by more, nearly always falling short, and sometimes had the wrong sign.", "Doping only moves the Fermi level in the static crystal's bands, which is crude at 10²¹ per cm³. Phonon drag and polarons are left out, and whether the crystal can be so doped or so heated isn't calculated."], "caution": "Some of these results are doubtful; see the notes after them.", "values": {"net_doping_per_cm3": [1e+18, 1e+19, 1e+20, 1e+21], "seebeck_coefficient_microvolt_per_K": {"300 K": [-498, -350, -171, -59], "600 K": [101, -192, -261, -103], "900 K": [88, 32, -249, -136]}, "seebeck_coefficient_with_scattering_by_density_of_states_microvolt_per_K": {"300 K": [-168, -290, -116, -44], "600 K": [252, 196, -169, -76], "900 K": [187, 190, 20, -100]}, "seebeck_coefficient_by_axis_microvolt_per_K": {"a": {"300 K": [-494, -358, -180, -62], "600 K": [126, -170, -271, -107], "900 K": [104, 50, -249, -139]}, "c": {"300 K": [-511, -330, -146, -35], "600 K": [-91, -296, -221, -75], "900 K": [-57, -116, -247, -113]}}, "conductivity_over_relaxation_time_1e18_per_ohm_m_s": {"300 K": [0.044, 0.41, 4.0, 37], "600 K": [0.62, 0.63, 3.9, 36], "900 K": [2.6, 2.4, 4.2, 35]}, "conductivity_over_relaxation_time_by_axis_1e18_per_ohm_m_s": {"a": {"300 K": [0.048, 0.46, 4.5, 48], "600 K": [0.82, 0.78, 4.7, 47], "900 K": [3.5, 3.3, 5.3, 46]}, "c": {"300 K": [0.034, 0.33, 3.0, 15], "600 K": [0.21, 0.32, 2.3, 14], "900 K": [0.76, 0.78, 2.0, 13]}}, "undoped_seebeck_coefficient_microvolt_per_K": {"300 K": 238, "600 K": 133, "900 K": 94}, "undoped_seebeck_coefficient_with_scattering_by_density_of_states_microvolt_per_K": {"300 K": 429, "600 K": 250, "900 K": 186}, "undoped_seebeck_coefficient_by_axis_microvolt_per_K": {"a": {"300 K": 288, "600 K": 156, "900 K": 109}, "c": {"300 K": -102, "600 K": -52, "900 K": -50}}, "undoped_conductivity_over_relaxation_time_1e18_per_ohm_m_s": {"300 K": 0.019, "600 K": 0.65, "900 K": 2.6}, "undoped_conductivity_over_relaxation_time_by_axis_1e18_per_ohm_m_s": {"a": {"300 K": 0.025, "600 K": 0.87, "900 K": 3.6}, "c": {"300 K": 0.0074, "600 K": 0.21, "900 K": 0.76}}, "undoped_carriers_of_each_sign_per_cm3": {"300 K": 1.1e+17, "600 K": 4.1e+18, "900 K": 1.8e+19}, "fermi_level_above_the_conduction_band_bottom_eV": {"300 K": [-0.1, -0.04, 0.04, 0.2], "600 K": [-0.18, -0.13, -0.01, 0.19], "900 K": [-0.21, -0.19, -0.07, 0.17]}, "conductivity_mass_in_electron_masses": {"300 K": [0.68, 0.68, 0.7, 0.76], "600 K": [0.72, 0.72, 0.73, 0.78], "900 K": [0.76, 0.76, 0.77, 0.81]}, "seebeck_mass_in_electron_masses": {"300 K": [1.5, 1.5, 1.6, 2.0], "600 K": [1.7, 1.7, 1.8, 1.9], "900 K": [1.8, 1.8, 1.8, 1.8]}, "highest_power_factor_over_relaxation_time_1e10_W_per_m_K2_s": {"300 K": 15, "600 K": 41, "900 K": 65}, "doping_at_that_power_factor_per_cm3": {"300 K": 6e+20, "600 K": 6e+20, "900 K": 8e+20}, "seebeck_coefficient_at_that_power_factor_microvolt_per_K": {"300 K": -84, "600 K": -137, "900 K": -152}, "with_a_coefficient_of_at_least_100_microvolt_per_K": {"highest_power_factor_over_relaxation_time_1e10_W_per_m_K2_s": {"300 K": 14}, "doping_at_that_power_factor_per_cm3": {"300 K": 4e+20}, "seebeck_coefficient_at_that_power_factor_microvolt_per_K": {"300 K": -101}}, "gap_of_these_bands_eV": 0.25}, "structure": {"cell": {"a": 4.416, "c": 8.282}, "sites": [["Ba", "1a", 0, 0, 0], ["Ca", "1b", 0, 0, 0.5], ["Ag", "2d", "1/3", "2/3", 0.2839], ["P", "2d", "1/3", "2/3", 0.7288]], "relaxed_in": "r²SCAN", "starting_structure": "a calculated one from the Alexandria database"}, "ground_state": {"method": "r²SCAN", "program": "dft", "energy_above_hull_meV_per_atom": 11, "magnetic_order": "none"}, "notes_on_the_results": {"notes": ["The undoped crystal's own electrons and holes change the coefficient by 10 μV/K or more up to 10¹⁸ per cm³ at 300 K, up to 10¹⁹ at 600 K and up to 10²⁰ at 900 K, and the second set's often at heavier doping and lower temperature too. Those values, of which some even have their sign reversed, hang on the gap, and on giving electrons and holes the same relaxation time. r²SCAN usually makes a gap too narrow. HSE06 gives these bands a gap of 0.55 eV.", "The bands have a gap of 0.25 eV, against a gap of 0.26 eV without spin–orbit coupling.", "Within 0.3 eV of their bottom, the conduction bands have minima at L (3 valleys). Valleys with a barrier of under 15 meV between them count as one. Where two bands cross, the interpolation can make the crossing look like a valley.", "The sums count the calculated bands' states within 1.2 eV of the band edges, with BoltzTraP2's limit on the Fermi function's argument (fd._FD_XMAX) set to 60. For the second set, our script finds the mean squared velocity at each energy in bins of 0.005 meV, on up to eight randomly shifted k-meshes.", "BoltzTraP2 interpolated the bands from 418 k-points that symmetry leaves distinct, and misses further points near the edges by about 2 meV. The crystal's lattice planes lie up to 8.3 Å apart, so each k-point near a band edge was put on a line of 20 across the zone, at right angles to those planes. As a check, the sums were repeated with lines of half as many, and with a Fourier series that is smoother from one line to the next, and on a coarser mesh of the interpolated bands, each time with other random shifts. That changes the given tables of Seebeck coefficients and conductivities by 1% or less, with a coefficient's size taken as at least 86 μV/K and at most 500.", "The highest power factor is sought among the dopings of 10¹⁷ to 10²¹ per cm³ that give the coefficient the carriers' own sign, and leave the Fermi level within 0.5 eV of the gap. At 300 K its coefficient is under 100 μV/K in size, so the carriers' own conduction of heat would leave a poor thermoelectric.", "The remaining notes are on the crystal's structure and ground state.", "In r²SCAN, a gap as narrow as this crystal's is often half the real one, or less."]}, "run_times": {"this_property": ["r²SCAN+SOC single point with band energies, 3 runs (6 atoms, 196 k-points): from 9 s (bands at 25 k-points) to 21 s (bands at 123 k-points) on 16 vCPUs (AMD EPYC), summing to 40 s.", "r²SCAN+SOC single point with band energies (6 atoms, 196 k-points, bands at 9 k-points): 20 s on 4 vCPUs (Intel Xeon).", "r²SCAN+SOC single point with band energies, 2 runs (6 atoms, 196 k-points): 37 s (bands at 131 k-points) and 42 s (bands at 132 k-points) on 4 vCPUs (Intel Xeon).", "BoltzTraP2, band interpolation and Boltzmann transport, 4 runs (6 atoms, 7 bands): from 23 s to 56 s (both of those: 418 irreducible k-points) on 4 vCPUs (AMD EPYC), summing to 2.6 min.", "BoltzTraP2, band interpolation and search for valleys (6 atoms, 7 bands, 161 irreducible k-points): 17 s on 4 vCPUs (AMD EPYC).", "Together these used 29 vCPU-minutes."]}}